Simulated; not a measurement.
{"formula": "Mo3Co2N", "space_group": "P4_132", "property": "dilute substitutional solute", "of": {"solute": "Si"}, "method": {"name": "r²SCAN supercell, relaxed in a fixed cell and corrected for its strain", "program": "dft", "known_error": "In pure non-magnetic metals, plain r²SCAN missed 22 measured heats of solution by 0.13 eV on average and up to 0.5, 32 changes of volume by 0.6 Å³ and up to 3.8, with transition metals' the worst, and 18 bindings with a vacancy by 0.07 eV and up to 0.2, and all three heats at saturation were 0.3 to 0.7 eV too high; no compound was checked; no magnet was checked in this functional."}, "notes": ["One atom of Si took the place of one of Co or Mo or N in a ferromagnetic supercell of 48 atoms that repeats every 9.4 Å, and the atoms were relaxed in the fixed cell. Each of three unlike sites was calculated.", "The remaining notes are on the crystal's structure and ground state.", "r²SCAN can give a metal moments that are too large, or that the real one lacks, and can choose the wrong order.", "r²SCAN puts the magnetic metals Cr, Fe and Co too low in energy beside many of their compounds, so this crystal's energy above the hull may be too high."], "structure": {"cell": {"a": 6.636}, "sites": [["Mo", "12d", 0.125, 0.2028, 0.4528], ["Co", "8c", 0.071, 0.071, 0.071], ["N", "4a", 0.375, 0.375, 0.375]], "relaxed_in": "r²SCAN", "starting_structure": "a measured one from the Crystallography Open Database"}, "values": {"replaces": "Co", "heat_of_solution_from_its_element_eV": -1.35, "chemical_potential_of_the_replaced_atom_for_that_heat_from_its_element_eV": 0.0, "heat_of_solution_at_saturation_eV": 0.32, "change_of_volume_Å3_per_solute_atom": -0.6}, "ground_state": {"method": "r²SCAN", "program": "dft", "energy_above_hull_meV_per_atom": 35, "magnetic_order": "ferromagnetic"}, "notes_on_the_results": {"notes": ["Its heat of solution on Co is −1.35 eV, counted from Si (space group Fd-3m), so dissolving it gives off heat. By these energies the host lies above a mixture of other phases, and so can't grow in equilibrium. The conditions that those would set stand in for its growth, with a chemical potential, counted from the element at 0 K, of 0.00 eV for Co. The heat would be 0.97 eV on Mo and 3.26 eV on N. At saturation the heat on Co is 0.32 eV, with chemical potentials, counted from the elements at 0 K, of −1.67 eV for Si and 0.00 eV for Co, in equilibrium with elemental Co, elemental Mo, solid Mo₅N₆ (structure by analogy) and solid MoSi₂N₄ from our own calculations. That heat depends on how stable solid Mo₅N₆ and solid MoSi₂N₄ really are, for which only a predicted structure was used. The higher the heat at saturation, the less dissolves. The host lies 35 meV per atom above its competing phases of other formulas, and is taken as level with them for the chemical potentials, which is a convention: setting them by the host and some of those phases could move a heat by many times that much.", "With the Si on Co, relaxing moves the nearest atoms: 3 Co by 0.03 Å inwards; 9 Mo by 0.02 Å outwards on average. The Si ends 0.02 Å off the site, and as nearest neighbours has 3 Co at 2.42 Å and 9 Mo at 2.70 to 2.86 Å. By the cell's stress and the host's bulk modulus, each atom of Si would shrink the crystal by 0.6 Å³, or 5% of a mean atom's volume. The Si has next to no moment. It changes the crystal's net moment by −3.83 μB.", "On Mo the Si would change the volume by −2.4 Å³, and has 2 N at 2.09 Å. On N it would change the volume by +15.3 Å³, and has 6 Mo at 2.28 Å.", "No site between the atoms was calculated. Each cell was relaxed again after the Si had been pushed 0.3 Å off its place, so that no symmetry could hold it. That gained no more than 0.02 eV. A lower form may still have been missed. Zero-point motion and the entropy of vibrations are left out."]}, "run_times": {"this_property": ["Choice of a supercell: 1 s on 16 vCPUs (Intel Xeon).", "r²SCAN single point, 6 runs (spin-polarised): from 34 s (24 atoms, 432 k-points) to 4.3 min (48 atoms, 6×6×6 k-mesh) on 16 vCPUs (AMD EPYC), summing to 11 min.", "r²SCAN relaxation in a fixed cell, 9 runs (48 atoms, 3×3×3 k-mesh, spin-polarised): from 45 s (4 steps) to 2.4 min (7 steps) on 16 vCPUs (AMD EPYC), summing to 13 min.", "Together these used 6.6 vCPU-hours.", "Its runs, timed or not, include those on the perfect crystal, but not any shared ones behind its elements' energies and its competing phases."]}}